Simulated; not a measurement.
{"formula": "Fe5Si3O12", "space_group": "Cc", "property": "relaxed structure and formation energy", "method": {"name": "r²SCAN+U (U = 2.5 eV on Fe)", "program": "dft", "known_error": "On oxides and halides with a U in our tests, it missed measured formation enthalpies by 0.03 eV per atom and volumes by 1% on average. Its competing phases and elements may have used any of our builds. Put on one zero, their energies agreed within 0.13 meV per atom in nine of ten, but about one magnetic run in fifty ended in another state."}, "notes": ["A learned potential took the relaxation's first steps, and DFT finished it. No distortion of lower symmetry was looked for, except any that an order of spins or orbitals brings, so the crystal may be unstable against one.", "The hull is built from a list of measured and predicted phases of these elements, in the same method. Most of those were relaxed by a learned potential and then loosely by DFT, which in a few left the potential's cell as it was.", "The energies of the metals with a U, and of O₂, F₂ and Cl₂, each have a shift that is fitted to measured formation enthalpies.", "A label such as Fe1 counts that element's sites, in the structure's order.", "The crystal's structure is within 0.1 Å of space group R-3c.", "The formation energy is relative to Fe's fitted energy, diamond Si and O₂'s fitted energy.", "In our tests on oxides, the gap in r²SCAN with a U missed measured ones by 0.5 eV on average, and was about as often too wide as too narrow.", "r²SCAN+U can choose the wrong magnetic order, or give one to a crystal that really has none.", "With a U, an order of the d orbitals can distort a crystal far more than it really does."], "caution": "Some of these results are doubtful; see the notes after them.", "structure": {"cell": {"a": 11.749, "b": 16.626, "c": 10.156, "beta": 125.18}, "sites": [["Fe", "4a", 0, 0.0005, 0], ["Fe", "4a", 0, 0.1262, 0.7489], ["Fe", "4a", 0.0018, 0.3731, 0.253], ["Fe", "4a", 0.0626, 0.314, 0.6226], ["Fe", "4a", 0.19, 0.0632, 0.3768], ["Fe", "4a", 0.2509, 0.2501, 0.9999], ["Fe", "4a", 0.2519, 0.2495, 0.5013], ["Fe", "4a", 0.3112, 0.437, 0.6244], ["Fe", "4a", 0.4421, 0.1868, 0.3762], ["Fe", "4a", 0.4998, 0.0007, 0.5002], ["Si", "4a", 0.0613, 0.1877, 0.1251], ["Si", "4a", 0.1888, 0.4367, 0.8766], ["Si", "4a", 0.2495, 0.3759, 0.2489], ["Si", "4a", 0.2506, 0.1236, 0.7497], ["Si", "4a", 0.311, 0.0633, 0.1244], ["Si", "4a", 0.4402, 0.3133, 0.8775], ["O", "4a", 0.0016, 0.0976, 0.1177], ["O", "4a", 0.0506, 0.2588, 0.4158], ["O", "4a", 0.0838, 0.208, 0.9837], ["O", "4a", 0.0867, 0.3939, 0.1019], ["O", "4a", 0.1164, 0.4915, 0.4148], ["O", "4a", 0.1355, 0.3458, 0.8781], ["O", "4a", 0.1446, 0.0493, 0.7131], ["O", "4a", 0.1463, 0.0482, 0.9808], ["O", "4a", 0.1472, 0.4382, 0.6924], ["O", "4a", 0.1805, 0.1963, 0.7892], ["O", "4a", 0.2061, 0.1878, 0.3068], ["O", "4a", 0.2308, 0.3542, 0.3928], ["O", "4a", 0.2675, 0.1443, 0.6042], ["O", "4a", 0.2967, 0.3124, 0.6946], ["O", "4a", 0.322, 0.304, 0.211], ["O", "4a", 0.3504, 0.0613, 0.3074], ["O", "4a", 0.3535, 0.4528, 0.0191], ["O", "4a", 0.3544, 0.4509, 0.2865], ["O", "4a", 0.3653, 0.154, 0.1231], ["O", "4a", 0.3843, 0.0084, 0.5872], ["O", "4a", 0.4139, 0.1048, 0.8947], ["O", "4a", 0.417, 0.2945, 0.0187], ["O", "4a", 0.4536, 0.2399, 0.5934], ["O", "4a", 0.4985, 0.4035, 0.8822]], "relaxed_in": "r²SCAN+U (U = 2.5 eV on Fe)", "before_relaxation": {"source": "a calculated one from the Materials Project", "space_group": "Ia-3d", "cell": {"a": 11.875}, "sites": [["Fe", "16a", 0, 0, 0], ["Fe", "24c", 0.125, 0, 0.25], ["Si", "24d", 0.375, 0, 0.25], ["O", "96h", 0.0354, 0.0531, 0.6574]]}}, "values": {"formation_energy_eV_per_atom": -2.243, "energy_above_hull_meV_per_atom": 42, "band_gap_eV": 1.74, "gap_is_direct": false, "least_direct_gap_eV": 1.77, "density_g_per_cm3": 4.55, "volume_Å3_per_atom": 10.13, "magnetic_order": "ferrimagnetic", "kind_of_order_is_decided_in_this_method": true, "net_moment_μB_per_formula_unit": 5.0, "dimensions_of_bonding": 3, "is_polar": false, "nearest_neighbours_Å": {"Si–O": 1.64, "Fe–O": 1.99}, "neighbours": {"Fe1, Fe6, Fe7 and Fe10": "6 O at 1.99 to 2.01 Å [FeO₆ octahedron, angles 87 to 94°]", "Fe2, Fe3, Fe4, Fe5, Fe8 and Fe9": "8 O at 2.22 to 2.44 Å", "Si1, Si2, Si3, Si4, Si5 and Si6": "4 O at 1.64 Å [SiO₄ tetrahedron, angles 99 to 115°]", "O1, O4, O6, O7, O8, O13, O16, O17, O18, O19, O22, O23 and O24": "1 Si at 1.64 Å and 3 Fe (1 at 1.99 to 2.00 and 2 at 2.25 to 2.38 Å)", "O2, O3, O5, O9, O10, O11, O12, O14, O15, O20 and O21": "1 Si at 1.64 Å and 3 Fe at 2.00 to 2.44 Å"}, "shortest_distances_of_other_pairs_Å": {"Fe–Si": 2.93, "Fe–Fe": 3.25, "Si–Si": 3.57}, "lowest_mixture_of_other_formulas": [{"formula": "Fe3O4", "space_group": "Imma", "share_of_atoms": 0.35, "formation_energy_eV_per_atom": -1.65, "structure_is_from": "the Materials Project"}, {"formula": "Fe2SiO4", "space_group": "Pnma", "share_of_atoms": 0.35, "formation_energy_eV_per_atom": -2.203, "structure_is_from": "the Materials Project"}, {"formula": "SiO2", "space_group": "P3_221", "share_of_atoms": 0.3, "formation_energy_eV_per_atom": -3.12, "structure_is_from": "the Materials Project"}], "energy_above_that_mixture_meV_per_atom": 42}, "measured": ["Measured on Fe5Si3O12 (Ia-3d): volume 10.06 Å³/atom (diffraction)."], "notes_on_the_results": {"notes": ["The crystal's relaxation began in space group Ia-3d with 80 atoms in the primitive cell, and didn't keep that symmetry.", "Through its 6 to 8 O, each Fe shares edges with 6 to 8 Fe and 0 to 2 Si, and corners with 4 to 6 Si. Through its 4 O, each Si shares edges with 2 Fe, and corners with 8 Fe.", "No other structure of this formula was found to lie lower.", "Occupations of the d shells' natural orbitals, out of 1 for each spin, with U = 2.5 eV on Fe: Fe7, majority 1.00 × 3, 0.99 × 2 and minority 0.25, 0.24, 0.08 × 2, 0.07; Fe1, majority 1.00 × 3, 0.99 × 2 and minority 0.24 × 2, 0.08 × 2, 0.07; Fe6, majority 1.00 × 3, 0.99 × 2 and minority 0.25, 0.24, 0.09, 0.08, 0.07; Fe10, majority 1.00 × 3, 0.99 × 2 and minority 0.25, 0.24, 0.08 × 2, 0.07. Other sites are left out.", "The electrons with a U may settle in several states, and this is the lowest that a search found in this cell. The orbitals with a U have less symmetry than the starting structure, and the atoms were free to follow.", "The band gap is indirect, from the zone-boundary point k = (0, 1, 0) to Γ. Both edges of the gap belong to the minority spin. The least direct gap within one spin lies at a point near k = (0.14, 0.37, −0.07). Here k is in the reciprocal axes of the conventional cell."]}, "run_times": {"relaxation_and_ground_state": ["The learned potential PET-OMat, first guess at the structure, which DFT may not use (80 atoms): 12 s on 4 vCPUs (Intel Xeon).", "r²SCAN+U single point, 75 runs: from 20 s (80 atoms, 3×3×3 k-mesh, spin-polarised) to 5.2 min (80 atoms, 60 k-points, spin-polarised) on 16 vCPUs (AMD EPYC), summing to 1.7 h.", "r²SCAN+U search for the lowest filling of the orbitals (80 atoms, 2×2×2 k-mesh, spin-polarised, light settings): 17 min on 32 vCPUs (AMD EPYC).", "r²SCAN+U search for the lowest filling of the orbitals, 2 runs (80 atoms, spin-polarised, light settings): 2.3 min (8 k-points) and 6.8 min (4 k-points) on 16 vCPUs (AMD EPYC).", "r²SCAN+U relaxation, 5 runs (80 atoms, spin-polarised): from 2.2 min (16 k-points, 6 steps) to 7.0 min (60 k-points, 4 steps) on 16 vCPUs (AMD EPYC), summing to 19 min.", "r²SCAN+U single point with band energies, 3 runs (80 atoms, 60 k-points, spin-polarised): from 5.1 min (bands at 19 k-points) to 6.5 min (bands at 38 k-points) on 16 vCPUs (AMD EPYC), summing to 17 min.", "Together these used 48 vCPU-hours."]}}